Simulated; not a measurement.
{"formula": "Zn3Te2Se", "space_group": "Cc", "property": "Seebeck coefficient against doping and temperature", "of": {"carriers": "electrons"}, "method": {"name": "Boltzmann equation at a constant relaxation time, on r²SCAN's bands with spin–orbit coupling and without rVV10", "program": "The DFT code and BoltzTraP2 26.3.1"}, "notes": ["BoltzTraP2 interpolated the bands from 181 k-points that symmetry leaves distinct, and misses further points near the edges by about 2 meV.", "Each mass is that of one parabolic band with as many electrons and the same conductivity or Seebeck coefficient.", "The values without an axis are for grains of all orientations side by side. In so low a symmetry the axes are the conductivity's principal ones, which are found anew at each doping and temperature.", "While one sign of carrier conducts, the coefficient depends on how the relaxation time changes with energy, and not on its length. The second set of values has scattering in proportion to the density of states, which in doped crystals missed measurements by more, nearly always falling short, and sometimes had the wrong sign.", "Doping only moves the Fermi level in the static crystal's bands, which is crude at 10²¹ per cm³. Phonon drag and polarons are left out, and whether the crystal can be so doped or so heated isn't calculated.", "The remaining notes are on the crystal's structure and ground state.", "The gap in r²SCAN+rVV10 is typically 20 to 30% too narrow, by our tests.", "With spin–orbit coupling a gap in r²SCAN+rVV10 is usually too narrow, so it needn't be nearer the real one than the gap without."], "caution": "Some of these results are doubtful; see the notes after them.", "values": {"net_doping_per_cm3": [1e+18, 1e+19, 1e+20, 1e+21], "seebeck_coefficient_microvolt_per_K": {"300 K": [-224, -77, -23, null], "600 K": [-314, -139, -62, null], "900 K": [-376, -193, -107, null]}, "seebeck_coefficient_with_scattering_by_density_of_states_microvolt_per_K": {"300 K": [-174, -43, 3, null], "600 K": [-257, -88, 8, null], "900 K": [-308, -126, 0, null]}, "seebeck_coefficient_by_axis_microvolt_per_K": {"best conducting": {"300 K": [-224, -77, -24, null], "600 K": [-314, -139, -67, null], "900 K": [-376, -195, -114, null]}, "second": {"300 K": [-224, -77, -23, null], "600 K": [-314, -140, -61, null], "900 K": [-376, -192, -102, null]}, "third": {"300 K": [-224, -77, -22, null], "600 K": [-314, -139, -59, null], "900 K": [-375, -192, -103, null]}}, "conductivity_over_relaxation_time_1e18_per_ohm_m_s": {"300 K": [0.22, 2.0, 13, null], "600 K": [0.2, 1.9, 13, null], "900 K": [0.19, 1.7, 12, null]}, "conductivity_over_relaxation_time_by_axis_1e18_per_ohm_m_s": {"best conducting": {"300 K": [0.22, 2.0, 13, null], "600 K": [0.21, 1.9, 13, null], "900 K": [0.19, 1.8, 13, null]}, "second": {"300 K": [0.22, 2.0, 13, null], "600 K": [0.2, 1.9, 13, null], "900 K": [0.19, 1.7, 12, null]}, "third": {"300 K": [0.22, 2.0, 13, null], "600 K": [0.2, 1.9, 12, null], "900 K": [0.18, 1.7, 12, null]}}, "undoped_seebeck_coefficient_microvolt_per_K": {"900 K": -561}, "undoped_seebeck_coefficient_with_scattering_by_density_of_states_microvolt_per_K": {"900 K": -863}, "undoped_seebeck_coefficient_by_axis_microvolt_per_K": {"best conducting": {"900 K": -496}, "second": {"900 K": -588}, "third": {"900 K": -604}}, "undoped_conductivity_over_relaxation_time_1e18_per_ohm_m_s": {"900 K": 0.00027}, "undoped_conductivity_over_relaxation_time_by_axis_1e18_per_ohm_m_s": {"best conducting": {"900 K": 0.00028}, "second": {"900 K": 0.00026}, "third": {"900 K": 0.00026}}, "undoped_carriers_of_each_sign_per_cm3": {"900 K": 1200000000000000.0}, "fermi_level_above_the_conduction_band_bottom_eV": {"300 K": [0.01, 0.13, 0.48, null], "600 K": [-0.05, 0.11, 0.46, null], "900 K": [-0.14, 0.07, 0.42, null]}, "conductivity_mass_in_electron_masses": {"300 K": [0.13, 0.14, 0.22, null], "600 K": [0.14, 0.15, 0.22, null], "900 K": [0.15, 0.16, 0.23, null]}, "seebeck_mass_in_electron_masses": {"300 K": [0.12, 0.12, 0.17, null], "600 K": [0.12, 0.13, 0.23, null], "900 K": [0.13, 0.14, 0.28, null]}, "highest_power_factor_over_relaxation_time_1e10_W_per_m_K2_s": {"300 K": 1.3, "600 K": 6.5, "900 K": 21}, "doping_at_that_power_factor_per_cm3": {"300 K": 4e+18, "600 K": 1e+20, "900 K": 2e+20}, "seebeck_coefficient_at_that_power_factor_microvolt_per_K": {"300 K": -133, "600 K": -67, "900 K": -112}, "with_a_coefficient_of_at_least_100_microvolt_per_K": {"highest_power_factor_over_relaxation_time_1e10_W_per_m_K2_s": {"600 K": 3.7}, "doping_at_that_power_factor_per_cm3": {"600 K": 1e+19}, "seebeck_coefficient_at_that_power_factor_microvolt_per_K": {"600 K": -137}}, "gap_of_these_bands_eV": 1.54}, "structure": {"cell": {"a": 7.269, "b": 12.589, "c": 7.265, "beta": 109.43}, "sites": [["Zn", "4a", 0, 0.0751, 0], ["Zn", "4a", 0.0044, 0.2396, 0.5187], ["Zn", "4a", 0.0268, 0.4165, 0.0199], ["Te", "4a", 0.3847, 0.0846, 0.1374], ["Te", "4a", 0.3854, 0.253, 0.6371], ["Se", "4a", 0.3853, 0.42, 0.1382]], "relaxed_in": "r²SCAN+rVV10", "starting_structure": "a calculated one from the Alexandria database"}, "ground_state": {"method": "r²SCAN+rVV10", "program": "dft", "energy_above_hull_meV_per_atom": 13, "magnetic_order": "none"}, "notes_on_the_results": {"notes": ["The bands have a gap of 1.54 eV, against a gap of 1.76 eV without spin–orbit coupling.", "Within 0.3 eV of their bottom, the conduction bands have minima at Γ (one valley).", "The undoped values hang on the gap, and the coefficient above all on the assumption that electrons and holes have the same relaxation time. At 900 K they hold only for a perfect crystal, since a real one's defects can outnumber so few carriers. At 900 K the coefficient can be tens of μV/K off, since the sums count no state over 18 kT from the Fermi level. At 300 and 600 K the gap is too wide for the sums to give them.", "A null Seebeck coefficient at one doping is where the Fermi level would lie over 0.5 eV beyond the gap, which wasn't calculated.", "The highest power factor is sought among the dopings of 10¹⁷ to 10²¹ per cm³ that give the coefficient the carriers' own sign, and leave the Fermi level within 0.5 eV of the gap. At 600 and 900 K it is still rising at one of those limits. At 600 K its coefficient is under 100 μV/K in size, so the carriers' own conduction of heat would leave a poor thermoelectric."], "on_the_method": {"known_error": "In our only tests with gaps over 1 eV in r²SCAN, on three oxides and TiCoSb, whose gaps reach 2.2 eV, it fell short of all 14 measured coefficients, typically by a third."}}, "run_times": {"this_property": ["r²SCAN single point, 2 runs (12 atoms): 22 s (5×5×5 k-mesh) and 29 s (36 k-points) on 4 vCPUs.", "r²SCAN single point with band energies, 2 runs (12 atoms, 36 k-points): 11 s (bands at 83 k-points) and 11 s (bands at 19 k-points) on 16 vCPUs (AMD EPYC).", "r²SCAN+SOC single point with band energies, 4 runs (12 atoms, 36 k-points): from 33 s (bands at 12 k-points) to 98 s (bands at 110 k-points) on 16 vCPUs (AMD EPYC), summing to 4.3 min.", "BoltzTraP2, band interpolation and Boltzmann transport (12 atoms, 14 bands, 181 irreducible k-points): 13 s on 4 vCPUs (AMD EPYC).", "BoltzTraP2, band interpolation and search for valleys (12 atoms, 14 bands, 181 irreducible k-points): 8 s on 4 vCPUs (AMD EPYC).", "Together these used 79 vCPU-minutes."]}}